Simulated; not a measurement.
{"formula": "C4H10Cl2NOP", "space_group": "P2_1/c", "property": "relaxed structure and formation energy", "method": {"name": "r²SCAN+rVV10", "program": "dft", "known_error": "On molecular and organic crystals with hydrogen in our tests, none with a Hubbard U, it put 14 formation energies 0.1 eV per atom below their measured enthalpies, and made volumes 5% too small, on average. Its competing phases and elements may have used any of our builds. Put on one zero, their energies agreed within 0.13 meV per atom in nine of ten, but about one magnetic run in fifty ended in another state."}, "notes": ["The hull is built from a list of measured and predicted phases of these elements, in the same method. Most of those were relaxed by a learned potential and then loosely by DFT, which in a few left the potential's cell as it was.", "The formation energy leaves out zero-point energy, which matters with so much hydrogen, and in our tests those of compounds rich in N–H bonds lay 0.06 to 0.19 eV per atom below their measured enthalpies.", "The cohesive energy is relative to free atoms, and not to free molecules.", "An organic compound can lie far above the hull and still keep, since its bonds change only over high barriers.", "The groups are judged by their atoms' distances, and leave out bonds to metals.", "A label such as C1 counts that element's sites, in the structure's order.", "The formation energy is relative to graphite, H₂ molecules, black P (measured enthalpies usually start from red P or else from white P, which lies higher), O₂ molecules, N₂ molecules and Cl₂ molecules.", "Our list of phases has no other structure of this formula, so none was compared.", "In a crystal of molecules, the gap in r²SCAN+rVV10 was typically 35 to 45% narrower than by G₀W₀ in our tests."], "structure": {"cell": {"a": 8.177, "b": 10.106, "c": 10.807, "beta": 113.36}, "sites": [["C", "4e", 0.1143, 0.099, 0.1289], ["C", "4e", 0.1263, 0.1923, 0.7568], ["C", "4e", 0.2173, 0.1755, 0.2583], ["C", "4e", 0.2329, 0.0938, 0.3813], ["H", "4e", 0.0212, 0.5801, 0.3796], ["H", "4e", -0.0082, 0.2094, 0.7513], ["H", "4e", 0.1068, 0.1557, 0.0407], ["H", "4e", 0.1169, 0.1332, 0.6695], ["H", "4e", 0.1001, 0.0701, 0.376], ["H", "4e", 0.1777, 0.004, 0.1286], ["H", "4e", 0.2007, 0.1356, 0.848], ["H", "4e", 0.303, 0.0011, 0.3847], ["H", "4e", 0.305, 0.1481, 0.4745], ["H", "4e", 0.4221, 0.1905, 0.7583], ["P", "4e", 0.4528, 0.6116, 0.2415], ["O", "4e", 0.4856, 0.0301, 0.7318], ["N", "4e", 0.3991, 0.2108, 0.2665], ["Cl", "4e", 0.2169, 0.6725, 0.098], ["Cl", "4e", 0.4082, 0.6538, 0.4096]], "relaxed_in": "r²SCAN+rVV10", "before_relaxation": {"source": "a measured one from the Crystallography Open Database", "space_group": "P2_1/c", "cell": {"a": 8.256, "b": 10.219, "c": 11.165, "beta": 112.53}, "sites": [["C", "4e", 0.1182, 0.0984, 0.1309], ["C", "4e", 0.1312, 0.1985, 0.7571], ["C", "4e", 0.2212, 0.1715, 0.2554], ["C", "4e", 0.2396, 0.0915, 0.3745], ["H", "4e", 0.0005, 0.5807, 0.3733], ["H", "4e", 0.0134, 0.215, 0.7553], ["H", "4e", 0.1116, 0.1519, 0.0563], ["H", "4e", 0.1226, 0.1467, 0.681], ["H", "4e", 0.1237, 0.0791, 0.378], ["H", "4e", 0.1771, 0.0156, 0.1293], ["H", "4e", 0.2, 0.1502, 0.8362], ["H", "4e", 0.2906, 0.0061, 0.3698], ["H", "4e", 0.3162, 0.1378, 0.4526], ["H", "4e", 0.422, 0.2083, 0.7629], ["P", "4e", 0.4533, 0.611, 0.2463], ["O", "4e", 0.4834, 0.0283, 0.7389], ["N", "4e", 0.3975, 0.2076, 0.2582], ["Cl", "4e", 0.2294, 0.6688, 0.1056], ["Cl", "4e", 0.3995, 0.657, 0.4016]]}}, "values": {"formation_energy_eV_per_atom": -0.465, "energy_above_hull_meV_per_atom": 101, "cohesive_energy_eV_per_atom": 4.04, "band_gap_eV": 4.84, "gap_is_direct": true, "least_direct_gap_eV": 4.84, "density_g_per_cm3": 1.54, "volume_Å3_per_atom": 10.79, "magnetic_order": "none", "covalent_groups_of_non_metals_per_formula_unit": {"C4H10Cl2NOP": 1}, "dimensions_of_bonding": 0, "is_polar": false, "nearest_neighbours_Å": {"H–N": 1.03, "C–H": 1.09, "P–O": 1.47, "C–N": 1.5, "P–Cl": 2.03}, "neighbours": {"C1, C2 and C4": "3 H at 1.09 Å and 1 C at 1.53 Å", "C3": "1 N at 1.50 Å and 3 C at 1.53 Å", "H1, H2, H3, H4, H5, H6, H7, H8 and H9": "1 C at 1.09 Å", "H10": "1 N at 1.03 Å, facing 1 O at 1.76 Å (N–H···O 170°)", "P": "1 O at 1.47 Å, 1 N at 1.60 Å (O–P–N 116°) and 2 Cl at 2.03 Å", "O": "1 P at 1.47 Å", "N": "1 H at 1.03 Å, 1 C at 1.50 Å and 1 P at 1.60 Å (C–N–P 127°)", "Cl1 and Cl2": "1 P at 2.03 Å"}, "lowest_mixture_of_other_formulas": [{"formula": "C4H12PCl", "space_group": "P6_3mc", "share_of_atoms": 0.447, "formation_energy_eV_per_atom": -0.318, "structure_is_by_analogy": true}, {"formula": "NH4Cl", "space_group": "P-43m", "share_of_atoms": 0.316, "formation_energy_eV_per_atom": -0.706, "structure_is_from": "the Materials Project"}, {"formula": "C", "share_of_atoms": 0.111}, {"formula": "HPO3", "space_group": "Pbcm", "share_of_atoms": 0.088, "formation_energy_eV_per_atom": -1.918, "structure_is_from": "our own calculations"}, {"formula": "PCl3", "space_group": "P2_12_12_1", "share_of_atoms": 0.037, "formation_energy_eV_per_atom": -0.875, "structure_is_by_analogy": true}, {"formula": "P", "share_of_atoms": 0.001}], "energy_above_that_mixture_meV_per_atom": 101}, "measured": ["Measured at 173 K: a = 8.256 Å, b = 10.219 Å, c = 11.165 Å and β = 112.53° (Chivers et al., Acta Crystallographica E, 2005; COD 2206490). The relaxed volume is 5.8% smaller. In the measured cell, the relaxed fractional coordinates put every atom but H within 0.12 Å of its measured place, and every H within 0.32 Å. A measured place of H is often rough, above all where it was found with X-rays, which hardly see H and put it too near the atom that it is bonded to.", "Measured: volume 11.45 Å³/atom (173 K, diffraction)."], "notes_on_the_results": {"notes": ["DFT reaches this structure both by itself and after a learned potential has taken the relaxation's first steps. No distortion of lower symmetry was looked for, except any that an order of spins or orbitals brings, so the crystal may be unstable against one.", "Its volume ends 6% smaller than in the measured structure from which it began. The calculation leaves out thermal and zero-point expansion.", "The strongest bonds, judged by their lengths, form separate C₄H₁₀PONCl₂ groups, and the shortest contact between those is H–O at 1.76 Å. Between atoms other than H it is O–N at 2.78 Å.", "No moments survive from a start with parallel spins.", "The band gap is direct, at the zone-boundary point k = (0.5, 0, 0). The conduction bands are as low at a point near k = (0.33, 0, −0.22), to within 0.01 eV. Here k is in the reciprocal axes of the conventional cell."]}, "run_times": {"relaxation_and_ground_state": ["The learned potential PET-MAD, first guess at the structure, which DFT may not use (76 atoms): 40 s on 4 vCPUs (AMD EPYC).", "r²SCAN+rVV10 single point, 2 runs (76 atoms, 12 k-points, spin-polarised): 14 s each on 16 vCPUs (AMD EPYC).", "r²SCAN+rVV10 relaxation, 5 runs (76 atoms): from 15 s (16 k-points, 2 steps) to 52 s (12 k-points, 13 steps) on 16 vCPUs (AMD EPYC), summing to 2.1 min.", "r²SCAN+rVV10 single point with band energies, 2 runs (76 atoms, 16 k-points): 14 s (bands at 15 k-points) and 36 s (bands at 64 k-points) on 16 vCPUs (AMD EPYC).", "Together these used 57 vCPU-minutes."]}}